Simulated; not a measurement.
{"step": "NH* + O* → OH* + N*", "face": "tetragonal MoSi₂(110)", "about": "Part of a network of reactions for the thermal atomic layer deposition of MoSi2 on itself. The slab was cut from the crystal at rev-vdW-DF2's lattice (a = 3.215, c = 7.867 Å), and is 6.8 Å thick, with its lowest 50% of atoms held and Mo and Si outermost. In rev-vdW-DF2 its surface energy is 8% above that of the lowest face that was tried, (112), at chemical potentials midway between those of the film's equilibria with its two neighbouring solids. In rev-vdW-DF2's tests of this slab with Cl, CO and an adatom, a finer k-mesh than the energies' moved an energy of adsorption by up to 0.005 eV (0.2%), a wider cell (where the site was the same) by 0.007 eV (0.3%), and more held layers by 0.04 eV (2.1%), where the percentages are of those energies' mean size. The film is taken to be this form of the crystal, though it may grow in another, or be amorphous.", "method": "Plane-wave PAW DFT in our DFT code. rev-vdW-DF2 made the structures and vibrations, from starts that learned potentials proposed, and r²SCAN+rVV10, optB88-vdW and RPBE are single points on those structures. optB88-vdW is close kin to rev-vdW-DF2, so their agreement shows little, and RPBE has no dispersion, so it binds large fragments too weakly. A star marks what is adsorbed. Each fragment is alone in its cell on a clean face, where a film that grows is crowded and rough. Energies are electronic, with no zero-point energy unless they say so. The slab is Mo28Si56, with its lowest 42 atoms held, in a cell of 1.25 nm² by 22.5 Å, with a dipole correction. Its k-mesh is 2×2 shifted for structures and 3×3 for energies, which are extrapolated from a Gaussian smearing of 0.2 eV. Each energy had a search for lower electronic states. rev-vdW-DF2's also tested for a magnet, and the other methods have spin only where it found one. Wavenumbers are with the slab held still, so by the reduced mass the stretch of a bond to one of its atoms is too low, by up to about half where that atom is much the lighter. Reactants and products are each at their lowest found, and apart, from runs that aren't among those timed here. Atoms count as bonded within 1.22 times the sum of their covalent radii plus 0.1 Å, and hollows of different stacking aren't told apart.", "search": "The learned potential PET-MAD began 18 scans and 40 guesses with the bonds half made, and refined the lowest, which it also tried at 24 other places. Another learned potential climbed from 32 copies of the lowest tops. DFT tried 2 of the lowest paths, and a lower one may exist. Moves between sites and conformers are taken to be faster than the step. One calculator jumped between all these structures, which is the likely cause of any warning on its trajectory's energy.", "known_errors": ["Against 15 barriers of small molecules on Ru, Rh, Ir and NiAl, derived from measurements (three are those of functionals that match molecular beams, one of them RPBE), the mean absolute error was 0.41 eV (46% of the mean size) in rev-vdW-DF2, 0.50 (55%) in r²SCAN+rVV10, 0.35 (39%) in optB88-vdW and 0.16 (18%) in RPBE. On average rev-vdW-DF2 put the 7 from the gas 0.56 eV (77%) too low, the 5 splittings on the surface 0.29 eV (31%) too low and the 3 recombinations 0.28 eV (22%) too high. In rev-vdW-DF2, 29 differences between them of over 0.2 eV (0.87 on average) were 58% off, and 86% had the right sign. So rev-vdW-DF2 missed our pass mark (0.2 eV and 25%, with differences under 50% off and 85% right in sign). RPBE met it. Trends between faces are barely tested. No measured case had a halogen, a precursor or a large ligand, or was on Mo or a silicide.", "A random 162 steps were searched again on PET-MAD alone, about three times as hard and from another seed. In rev-vdW-DF2 its top was over 0.1 eV lower (about 14% of a typical barrier) in 24, and that much higher in 11. Only 10 of the lower ones were converged saddles that lead to the products, and those were at most 0.5 eV lower.", "As a test of the program alone, VASP made r²SCAN+rVV10 single points on the same structures for 1099 steps of smaller fragments without spin. Its barriers differed from our DFT code's by a mean 0.004 eV (0.6% of their mean size), and by at most 0.03."], "outcome": "The top is a saddle that was converged on DFT's forces, with a negative curvature along its mode. DFT relaxations from its two sides gave the structures before and after it. Those could stop at 0.05 eV/Å, so either may be a shelf and no true minimum.", "top_above_the_reactants_eV": {"rev-vdW-DF2": 1.2, "r²SCAN+rVV10": 1.19, "optB88-vdW": 1.21, "RPBE": 1.27, "range": "0.08 eV, 7% of their mean size (0.02 eV without RPBE)"}, "reaction_energy_eV": {"rev-vdW-DF2": 0.53, "r²SCAN+rVV10": 0.47, "optB88-vdW": 0.51, "RPBE": 0.51, "range": "0.06 eV, 12% of their mean size (0.06 eV without RPBE)", "signs": "agree"}, "rates": {"about": "By transition-state theory, at kT/h over the highest in free energy of the top and the two sides, with no tunnelling, diffusion or count of equivalent paths. Where two fragments meet, a constant is per site, and is to be multiplied by both coverages. The adsorbate's atoms vibrate harmonically on a rigid slab, with imaginary modes and those under 50 cm⁻¹ raised to that, which understates the entropy of what is loosely bound.", "°C": [200, 300, 400], "forward": {"rev-vdW-DF2_zero_point_change_to_the_top_eV": -0.11, "rev-vdW-DF2_prefactor_over_the_top_at_300_°C_per_s": "3.0e+12", "log10_rate_constant_per_s": {"rev-vdW-DF2": [0.8, 2.9, 4.3], "r²SCAN+rVV10": [0.9, 2.9, 4.4], "optB88-vdW": [0.7, 2.8, 4.2], "RPBE": [0.0, 2.2, 3.8], "range": [0.9, 0.7, 0.6], "range_without_RPBE": [0.2, 0.1, 0.2]}}, "backward": {"rev-vdW-DF2_zero_point_change_to_the_top_eV": -0.12, "rev-vdW-DF2_prefactor_over_the_top_at_300_°C_per_s": "3.7e+12", "log10_rate_constant_per_s": {"rev-vdW-DF2": [6.6, 7.7, 8.4], "r²SCAN+rVV10": [6.2, 7.3, 8.1], "optB88-vdW": [6.4, 7.5, 8.2], "RPBE": [5.7, 6.9, 7.8], "range": [0.9, 0.8, 0.6], "range_without_RPBE": [0.4, 0.4, 0.3]}}}, "in_rev-vdW-DF2": {"apart": {"NH*": "N to 2 Mo and 2 Si", "O*": "O to 1 Mo and 2 Si", "N*": "N to 2 Mo and 2 Si", "OH*": "O to 1 Mo and 1 Si"}, "along_the_path": {"before": {"eV_against_the_top_on_the_structures_mesh": -0.9, "parting_N1–H2_Å": 1.03, "forming_H2–O3_Å": 2.85, "bonded": "N to 2 Mo and 2 Si; O to 1 Mo and 1 Si"}, "top": {"eV_against_the_top_on_the_structures_mesh": 0.0, "parting_N1–H2_Å": 1.28, "forming_H2–O3_Å": 1.31, "bonded": "N to 2 Mo and 2 Si; O to 1 Mo and 1 Si"}, "after": {"eV_against_the_top_on_the_structures_mesh": -0.69, "parting_N1–H2_Å": 2.47, "forming_H2–O3_Å": 0.98, "bonded": "N to 2 Mo and 2 Si; O to 1 Mo and 1 Si"}}, "at_the_top": {"bonds_to_the_slab_Å": {"N1–Si(s)": [1.8, 1.8], "N1–Mo(s)": [2.37, 2.58], "O3–Si(s)": [1.74], "O3–Mo(s)": [2.15]}, "own_bonds_Å": {"N1–H2": 1.28}, "bader_charge_e": -2.75, "bader_charges_e": {"N1": -1.92, "H2": 0.52, "O3": -1.35}, "work_function_eV": {"clean": 4.45, "with_it": 4.61}, "d_band_centre_of_the_bonded_atoms_when_clean_eV": -0.11, "largest_move_of_a_slab_atom_Å": 0.38, "wavenumbers_cm-1": "1455i 240 345 422 529 556 656 1263 1456", "structure_Å": "N1 0.00 0.00 0.84; H2 1.01 -0.33 1.56; O3 2.29 -0.58 1.48; Si(s) -0.63 1.48 0.03; Si(s) 0.15 -1.48 -0.16; Mo(s) -2.30 -0.71 -0.10; Mo(s) 2.00 0.85 -0.09; Si(s) 2.79 -1.79 0.33"}}, "run_times": ["a search for a fragment's poses with the learned potential PET-MAD (86 atoms): 101 s on 16 vCPUs (AMD EPYC).", "a search for a step's saddles with the learned potential PET-MAD (87 atoms): 667 s on 16 vCPUs (AMD EPYC).", "rev-vdW-DF2 search for a saddle and its ends in our DFT code, with the learned potential PET-MAD choosing the steps (87 atoms): 572 s on 16 vCPUs (AMD EPYC).", "rev-vdW-DF2 relaxation of a slab in our DFT code (84 atoms): 23 s on 16 vCPUs (AMD EPYC).", "rev-vdW-DF2 single point on a slab in our DFT code, with a search for lower electronic states, 3 runs (84 to 87 atoms): 35 to 463 s each on 16 vCPUs (AMD EPYC, Intel Xeon).", "r²SCAN+rVV10 single point on a slab in our DFT code, with a search for lower electronic states, 2 runs (84 to 87 atoms): 140 to 251 s each on 16 vCPUs (AMD EPYC, Intel Xeon).", "optB88-vdW single point on a slab in our DFT code, with a search for lower electronic states, 2 runs (84 to 87 atoms): 42 to 63 s each on 16 vCPUs (AMD EPYC, Intel Xeon).", "RPBE single point on a slab in our DFT code, with a search for lower electronic states, 2 runs (84 to 87 atoms): 34 to 101 s each on 16 vCPUs (AMD EPYC, Intel Xeon).", "searches for saddles and their ends with a learned potential, and not DFT (87 atoms): 16 s on one shared H100.", "rev-vdW-DF2 force constants of an adsorbate by finite differences in our DFT code (87 atoms): 251 s on 16 vCPUs (AMD EPYC)."]}